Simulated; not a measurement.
{"formula": "V5S8", "space_group": "C2/m", "property": "electronic permittivity and Born charges", "method": {"name": "HSE06 perturbation theory, with the ions held, on the structure from r²SCAN, in its magnetic order and averaged over that order's domains", "program": "dft", "known_error": "In our tests of HSE06 on 15 magnetic insulators, beside four in which it gave no value or didn't finish, the electronic permittivity was typically 6% from the measured one, and no crystal's mean error was much over 10%, except in two compounds of Eu, whose values were 20 and 51% too high."}, "notes": ["The structure's stability wasn't tested in HSE06.", "The remaining notes are on the crystal's structure and ground state.", "r²SCAN can choose the wrong magnetic order, or give one to a crystal that really has none."], "caution": "Some of these results are doubtful; see the notes after them.", "values": {"electronic_permittivity": null, "refractive_index": null, "principal_refractive_indices": null, "birefringence": null, "reflectance_below_the_gap": null, "electronic_polarisability_Å3_per_formula_unit": null, "electronic_permittivity_tensor": null, "born_charges_e": null}, "structure": {"cell": {"a": 11.388, "b": 6.846, "c": 8.058, "beta": 134.02}, "sites": [["V", "2a", 0, 0, 0], ["V", "4h", 0, 0.2804, 0.5], ["V", "4i", 0.2778, 0, 0.0352], ["S", "4i", 0.0141, 0, 0.3186], ["S", "4i", 0.4435, 0, 0.6577], ["S", "8j", 0.21, 0.2457, 0.1675]], "relaxed_in": "r²SCAN", "starting_structure": "a calculated one from the Materials Project"}, "ground_state": {"method": "r²SCAN", "program": "dft", "energy_above_hull_meV_per_atom": 0, "magnetic_order": "antiferromagnetic"}, "notes_on_the_results": {"notes": ["The numbers that follow are only as calculated, and are too unsure to count as results. The response to a field didn't converge with the k-points of our usual mesh, and a run on a finer one gave no result.", "Electronic permittivity ε∞, with the ions held: 11.83 along b, and from 9.60 to 19.82 in the plane of a and c, with a mean of 13.75. Well below the gap and above the vibrations, the mean gives a refractive index of 3.708, and the birefringence is 1.354.", "Born charges in e, as means over directions: V1 +3.48 (principal values +1.31, +1.55 and +7.58), V2 +1.83 (principal values +0.82, +1.41 and +3.25), V3 +1.03 (principal values −0.35, +0.69 and +2.76), S1 −2.34 (principal values −3.38, −1.96 and −1.70), S2 +0.35 (principal values −0.42, +0.48 and +0.99), S3 −1.30 (principal values −1.96, −1.72 and −0.23).", "Where the gap without exact exchange is narrow or closed, as it is here, HSE06's electronic permittivity can be far off.", "The remaining notes are on the crystal's structure and ground state.", "Only estimates put some other structures of this formula higher, so one may still be lower. They rest partly on a stored DFT result in the DFT code's r²SCAN+rVV10, shifted by a fit to the scale of the DFT code's r²SCAN, and partly on a structure that a learned potential relaxed, and DFT didn't.", "In its magnetic order, a distortion strains the crystal by up to 0.9% and shifts atoms by up to 0.07 Å, which is averaged out in the structure that is given.", "Calculated moments can open a gap as narrow as this crystal's in one that is really a metal, as r²SCAN's do in TaSe₂, though a real gap may also be wider."]}, "run_times": {"this_property": ["HSE06 single point (26 atoms, 18 k-points, spin-polarised): 12 min on 16 vCPUs (AMD EPYC).", "HSE06 DFPT permittivity and Born charges with their ground state (26 atoms, 18 k-points, spin-polarised): 3.0 h on 32 vCPUs (AMD EPYC).", "PBEsol+U single point, 8 runs (26 atoms, spin-polarised): from 9 s (24 k-points) to 30 s (100 k-points) on 16 vCPUs, summing to 2.2 min.", "PBEsol+U search for the lowest filling of the orbitals (26 atoms, 8 k-points, spin-polarised, light settings): 39 s on 4 vCPUs (AMD EPYC).", "PBEsol+U single point with band energies, 2 runs (26 atoms, 100 k-points, spin-polarised): 36 s (bands at 45 k-points) and 71 s (bands at 133 k-points) on 16 vCPUs (AMD EPYC).", "HSE06 DFPT permittivity and Born charges with their ground state, unfinished (26 atoms, 80 k-points, spin-polarised): 20 h on 32 vCPUs (AMD EPYC).", "Together these used 742 vCPU-hours."]}}